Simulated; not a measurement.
{"formula": "Ba2Zn3Al5", "space_group": "P-4m2", "property": "relaxed structure and formation energy", "method": {"name": "r²SCAN", "program": "dft", "known_error": "On alloys and other crystals with few anions or none in our tests, it missed measured formation enthalpies by 0.05 eV per atom and volumes by 1.5% on average. Its competing phases and elements may have used any of our builds. Put on one zero, their energies agreed within 0.13 meV per atom in nine of ten, but about one magnetic run in fifty ended in another state."}, "notes": ["A learned potential took the relaxation's first steps, and DFT finished it. No distortion of lower symmetry was looked for, except any that an order of spins or orbitals brings, so the crystal may be unstable against one.", "The hull is built from a list of measured and predicted phases of these elements, in the same method. Most of those were relaxed by a learned potential and then loosely by DFT, which in a few left the potential's cell as it was.", "The states at the Fermi level are averaged over about 0.1 eV.", "A label such as Zn1 counts that element's sites, in the structure's order.", "The formation energy is relative to bcc Ba, hcp Zn and fcc Al."], "structure": {"cell": {"a": 4.5, "c": 11.233}, "sites": [["Ba", "2g", 0, 0.5, 0.2467], ["Zn", "1a", 0, 0, 0], ["Zn", "2g", 0, 0.5, 0.8768], ["Al", "1b", 0.5, 0.5, 0], ["Al", "1c", 0.5, 0.5, 0.5], ["Al", "1d", 0, 0, 0.5], ["Al", "2g", 0, 0.5, 0.6368]], "relaxed_in": "r²SCAN", "before_relaxation": {"source": "a calculated one from the Alexandria database", "space_group": "P-4m2", "cell": {"a": 4.517, "c": 11.326}, "sites": [["Ba", "2g", 0, 0.5, 0.2477], ["Zn", "1a", 0, 0, 0], ["Zn", "2g", 0, 0.5, 0.8755], ["Al", "1b", 0.5, 0.5, 0], ["Al", "1c", 0.5, 0.5, 0.5], ["Al", "1d", 0, 0, 0.5], ["Al", "2g", 0, 0.5, 0.6369]]}}, "values": {"formation_energy_eV_per_atom": -0.257, "energy_above_hull_meV_per_atom": 30, "cohesive_energy_eV_per_atom": 2.9, "band_gap_eV": 0.0, "states_at_fermi_level_per_eV_per_atom": 0.45, "unenhanced_sommerfeld_coefficient_mJ_per_K2_per_mol_of_atoms": 1.06, "density_g_per_cm3": 4.42, "volume_Å3_per_atom": 22.75, "magnetic_order": "none", "dimensions_of_bonding": 3, "is_polar": false, "nearest_neighbours_Å": {"Zn–Al": 2.64, "Zn–Zn": 2.64, "Al–Al": 2.72, "Ba–Al": 3.44}, "neighbours": {"Ba": "10 Al (4 at 3.44, 2 at 3.57 and 4 at 3.63 Å) and 6 Zn (4 at 3.47 and 2 at 3.57 Å)", "Zn1": "4 Zn at 2.64 Å, 4 Al at 3.18 Å and 4 Ba at 3.57 Å [distorted cuboctahedron]", "Zn2": "2 Zn at 2.64 Å, 3 Al (2 at 2.64 and 1 at 2.70 Å) and 4 Ba at 3.47 Å", "Al1": "8 Zn (4 at 2.64 and 4 at 3.18 Å) and 4 Ba at 3.57 Å [distorted cuboctahedron]", "Al2 and Al3": "8 Al (4 at 2.72 and 4 at 3.18 Å) and 4 Ba at 3.63 Å [distorted cuboctahedron]", "Al4": "1 Zn at 2.70 Å, 4 Al at 2.72 Å and 4 Ba at 3.44 Å"}, "lowest_mixture_of_other_formulas": [{"formula": "BaZnAl3", "space_group": "I4mm", "share_of_atoms": 0.777, "formation_energy_eV_per_atom": -0.29, "structure_is_by_analogy": true}, {"formula": "Ba2Zn9Al", "space_group": "C2", "share_of_atoms": 0.193, "formation_energy_eV_per_atom": -0.272, "structure_is_from": "our own calculations"}, {"formula": "Ba7Al10", "space_group": "R-3m", "share_of_atoms": 0.03, "formation_energy_eV_per_atom": -0.299, "structure_is_from": "the Materials Project"}], "energy_above_that_mixture_meV_per_atom": 30}, "notes_on_the_results": {"notes": ["Another structure of this formula, one from Alexandria in space group Ibam, lies 16 meV per atom below the crystal. That structure has a formation energy of −0.273 eV per atom and 22.6 Å³ per atom, and is listed with 20 atoms in its primitive cell. On its own mesh of k-points, that structure's gap is zero in r²SCAN.", "No lower state came from starting with parallel spins."]}, "run_times": {"relaxation_and_ground_state": ["The learned potential PET-MAD, first guess at the structure, which DFT may not use (10 atoms): 11 s on 4 vCPUs (AMD EPYC).", "r²SCAN single point, 5 runs (10 atoms): from 9 s (144 k-points, light settings) to 16 s (36 k-points, spin-polarised) on 4 vCPUs (AMD EPYC), summing to 67 s.", "r²SCAN relaxation (10 atoms, 192 k-points, 5 steps): 9 s on 16 vCPUs (AMD EPYC).", "r²SCAN single point with band energies (10 atoms, 196 k-points, bands at 121 k-points): 9 s on 16 vCPUs (Intel Xeon).", "Together these used 10 vCPU-minutes."]}}